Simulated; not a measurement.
{"formula": "NaBF4", "space_group": "Cmcm", "property": "dielectric response", "method": {"name": "r²SCAN perturbation theory, at 0 K", "program": "dft", "known_error": "In our tests against measurements, in r²SCAN, electronic permittivities of main-group and closed-shell compounds were typically 4% too high (65 crystals), and static ones under 20 were 4% off (85, mostly measured at room temperature)."}, "notes": ["The indices and the reflectance, at normal incidence, hold well below the gap and above the vibrations, and the polarisability is by Clausius and Mossotti's relation. A single permittivity is a mean over directions, and the single index and the reflectance follow from the mean electronic permittivity. The principal indices are listed lowest first, and the birefringence is their spread.", "Tensors have x along a and y in the plane of a and b, and a Born tensor is that of the atom at its site's listed position, with a row for each direction of the field. An element's sites are numbered in the structure's order.", "The listed frequencies are harmonic, at Γ and transverse, with each degenerate set given once. Stability away from Γ wasn't calculated.", "The remaining notes are on the crystal's structure and ground state.", "The gap of a halide in r²SCAN is typically 25 to 35% too narrow, by our tests."], "structure": {"cell": {"a": 6.772, "b": 6.082, "c": 6.77}, "sites": [["Na", "4c", 0, 0.1481, 0.25], ["B", "4c", 0, 0.6515, 0.25], ["F", "8f", 0, 0.213, 0.5824], ["F", "8g", 0.1679, 0.5174, 0.25]], "relaxed_in": "r²SCAN", "starting_structure": "a measured one from the Crystallography Open Database"}, "values": {"static_permittivity": 4.09, "electronic_permittivity": 1.75, "ionic_permittivity": 2.34, "refractive_index": 1.32, "principal_refractive_indices": [1.322, 1.322, 1.329], "birefringence": 0.007, "reflectance_below_the_gap": 0.019, "electronic_polarisability_Å3_per_formula_unit": 3.34, "static_permittivity_tensor": [[4.42, 0, 0], [0, 4.44, 0], [0, 0, 3.42]], "electronic_permittivity_tensor": [[1.75, 0, 0], [0, 1.77, 0], [0, 0, 1.75]], "born_charges_e": [{"site": "Na", "mean": 1.1, "tensor": [[1.07, 0, 0], [0, 1.14, 0], [0, 0, 1.08]]}, {"site": "B", "mean": 2.26, "tensor": [[2.23, 0, 0], [0, 2.29, 0], [0, 0, 2.26]]}, {"site": "F1", "mean": -0.85, "tensor": [[-0.56, 0, 0], [0, -0.86, -0.31], [0, -0.32, -1.11]]}, {"site": "F2", "mean": -0.83, "tensor": [[-1.09, 0.29, 0], [0.3, -0.85, 0], [0, 0, -0.56]]}], "infrared_active_frequencies_cm-1": [112, 125, 167, 170, 209, 375, 510, 521, 549, 778, 1020, 1056, 1070], "permittivity_that_each_adds": [0.26, 0.07, 0.5, 0.76, 0.34, 0.0, 0.0, 0.01, 0.01, 0.0, 0.14, 0.13, 0.13], "other_optical_frequencies_cm-1": [41, 89, 92, 99, 105, 106, 112, 167, 171, 221, 337, 341, 367, 524, 527, 551, 781, 1039, 1052, 1106], "highest_polar_longitudinal_frequency_cm-1": 1182}, "measured": ["Measured: refractive index 1.301 (at 589 nm, middle principal value).", "Measured: refractive index 1.301 (at 589 nm, least principal value).", "Measured: refractive index 1.307 (at 589 nm, greatest principal value)."], "ground_state": {"method": "r²SCAN", "program": "dft", "energy_above_hull_meV_per_atom": 0, "magnetic_order": "none"}, "notes_on_the_results": {"notes": ["Of the 2.34 that the ions add to the mean permittivity, 0.76 comes from the vibration at 170 cm⁻¹ (kinetic energy 79% Na and 20% F), 0.50 from that at 167 cm⁻¹ (62% Na and 36% F) and 0.34 from that at 209 cm⁻¹ (71% Na and 27% F). The lowest vibration that adds 0.1 or more is at 112 cm⁻¹ (83% F and 17% Na), and adds 0.26. The polar vibrations' mean frequency, weighted by what each adds and taken over inverse squares, is 174 cm⁻¹.", "The lowest optical vibration's kinetic energy is 74% F, 16% Na and 10% B, and the highest one's 79% B and 21% F.", "The structure's symmetry forbids piezoelectricity."]}, "run_times": {"this_property": ["r²SCAN DFPT Γ-point phonons, permittivity and Born charges with their ground state (12 atoms, 72 k-points, further k-points of its own for the field's response): 19 s on 16 vCPUs (AMD EPYC)."]}}